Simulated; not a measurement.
{"formula": "WO2", "space_group": "P2_1/c", "property": "relaxed structure and ground state", "method": {"name": "r²SCAN", "program": "ABINIT 10.8.3", "in_general": "The crystal is relaxed with density functional theory in ABINIT, a plane-wave PAW code, using r²SCAN, a meta-GGA functional, with spin. DFT starts from a learned potential's guess (PET-MAD or PET-OMat) where that lies near the starting structure, and from the starting structure too where the guess goes far. A few collinear magnetic orders are tried wherever a moment survives, and the relaxation keeps the starting symmetry unless such an order lowers it. All this is at 0 K, for perfectly ordered crystals, without zero-point energy, spin–orbit coupling, a Hubbard U or long-range dispersion forces. ABINIT's PAW files are the JTH set, which was made with PBE.", "caveats": ["With this program's PAW files, the formation energies of some oxides, nitrides and fluorides lay 0.04 to 0.07 eV per atom from another program's in tests."]}, "structure": {"cell": {"a": 5.567, "b": 4.913, "c": 5.677, "beta": 120.75}, "sites": [["W", "4e", 0.2288, 0.0071, 0.2141], ["O", "4e", 0.1137, 0.7208, 0.3781], ["O", "4e", 0.39, 0.1988, 0.5924]], "relaxed_in": "r²SCAN", "starting_structure": "a guess that was made from an entry of the Crystallography Open Database, and that a learned potential may have relaxed", "before_relaxation": {"space_group": "P2_1/c", "cell": {"a": 5.564, "b": 4.899, "c": 5.664, "beta": 120.44}, "sites": [["W", "4e", 0.2309, 0.0088, 0.2162], ["O", "4e", 0.1138, 0.7212, 0.3793], ["O", "4e", 0.3901, 0.1981, 0.5916]]}}, "values": {"volume_Å3_per_atom": 11.12, "density_g_per_cm3": 10.74, "formation_energy_eV_per_atom": -2.073, "band_gap_eV": 0.0, "magnetic_order": "none"}, "notes_on_the_results": {"notes": ["Relaxed WO₂: space group P2_1/c, 12 atoms in the primitive cell, 11.12 Å³ per atom, 10.74 g/cm³", "Neighbours: W has 6 O at 1.97 to 2.09 Å and 1 W at 2.46 Å [WO₆ octahedron, angles 83 to 104°]. O1 has 3 W (1 at 1.97, 1 at 2.00 and 1 at 2.01 Å). O2 has 3 W (1 at 2.00, 1 at 2.08 and 1 at 2.09 Å).", "Formation energy: −2.073 eV per atom, from bcc W (space group Im-3m) and O₂ molecules.", "Magnetism: no moments. No lower state came from starting with parallel or opposed spins.", "Band gap (r²SCAN): none, so it is a metal. Its electrons could fill whole bands, but these overlap the next by at least 0.71 eV. The density of states at the Fermi level, averaged over about 0.1 eV, is 0.13 per eV per atom."]}, "run_times": {"this_calculation": ["The learned potential PET-MAD, first guess at the structure, which DFT may not use (12 atoms): 10 s on 4 vCPUs (Intel Xeon).", "ABINIT, r²SCAN single point, 10 runs: from 2.1 min (12 atoms, 32 k-points, spin-polarised, light settings) to 16 min (24 atoms, 48 k-points, spin-polarised, light settings) on 16 vCPUs, summing to 68 min.", "The learned potential PET-OMat, finite-difference Hessian to precondition DFT's relaxation, 2 runs (12 atoms): 7 to 13 s each on 4 vCPUs (Intel Xeon).", "ABINIT, r²SCAN relaxation, 2 runs (12 atoms): 9.3 min (144 k-points, 4 steps) and 9.5 min (336 k-points, 3 steps) on 16 vCPUs (Intel Xeon).", "ABINIT, r²SCAN single point with band energies (12 atoms, 320 k-points, bands at 281 k-points): 6.2 min on 16 vCPUs (Intel Xeon).", "Together these used 25 vCPU-hours."]}}